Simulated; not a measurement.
{"formula": "LaCoC", "space_group": "P2_1/c", "property": "electric field gradients and quadrupole couplings", "method": {"name": "r²SCAN", "program": "dft", "known_error": "In our tests on 74 crystals, 83 quadrupole couplings of various elements lay typically 10% from the measured ones, and within 25% four times in five, though small ones can be far off."}, "notes": ["The gradients are for atoms at rest. Vzz is the tensor's principal value of largest size. A coupling is the size of eQVzz/h, for the isotope's tabulated quadrupole moment Q (Stone, IAEA, INDC(NDS)-0833, 2021).", "The remaining notes are on the crystal's structure and ground state.", "r²SCAN puts the magnetic metals Cr, Fe and Co too low in energy beside many of their compounds, so one that has been made can seem unstable, most of all where that element is among its competing phases."], "caution": "Some of these results are doubtful; see the notes after them.", "values": {"sites": {"La": {"Vzz_1e21_V_per_m2": -5.95, "asymmetry": 0.47, "isotope": "139La", "quadrupole_coupling_size_MHz": 29.6, "highest_NQR_line_MHz": 6.21}, "Co": {"Vzz_1e21_V_per_m2": 8.56, "asymmetry": 0.12, "Vzz_axis": "at 83° to its shortest bond (to C)", "isotope": "59Co", "quadrupole_coupling_size_MHz": 86.9, "highest_NQR_line_MHz": 18.6}, "C": {"Vzz_1e21_V_per_m2": 2.82, "asymmetry": 0.75}}}, "structure": {"cell": {"a": 5.335, "b": 6.248, "c": 6.501, "beta": 120.38}, "sites": [["La", "4e", 0.1656, 0.042, 0.3387], ["Co", "4e", 0.4393, 0.6197, 0.6016], ["C", "4e", 0.4468, 0.6697, 0.3114]], "relaxed_in": "r²SCAN", "starting_structure": "a calculated one from the Alexandria database"}, "ground_state": {"method": "r²SCAN", "program": "dft", "energy_above_hull_meV_per_atom": 25, "magnetic_order": "none"}, "notes_on_the_results": {"notes": ["Among the atoms of Co, Vzz lies along 2 different directions.", "By Löwdin's projections, Co's d orbitals hold 7.77 electrons, and dxy + dx²−y² − (dxz + dyz)/2 − dz² is −0.19, with z along the axis of Vzz. These counts move charge from anions to cations, so they compare only between sites with like neighbours, and to about 0.03 electron. A positive imbalance makes Vzz more positive, but uneven p orbitals, which aren't counted, often outweigh it.", "At La and C, a coarser mesh of k-points may change the gradient by up to a quarter, or by 0.04 × 10²¹ V/m² where it is small.", "The remaining notes are on the crystal's structure and ground state.", "The ground state's bands, in r²SCAN, touch or overlap only slightly, and that functional can close a real gap."]}, "run_times": {"this_property": ["r²SCAN single point with electric field gradients, 2 runs (12 atoms): 13 s (448 k-points) and 29 s (990 k-points) on 16 vCPUs (AMD EPYC).", "r²SCAN single point (12 atoms, 448 k-points): 20 s on 16 vCPUs (AMD EPYC).", "Together these used 17 vCPU-minutes."]}}